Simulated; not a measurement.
{"formula": "Ru2TiGe", "space_group": "Fm-3m", "property": "surface energy and work function", "of": {"face": "(1 1 1)", "terminations": ["Ru, with Ti at 0.87 Å beneath it as cut", "Ge, with Ru at 0.87 Å beneath it as cut"]}, "method": {"name": "r²SCAN on a slab", "program": "dft", "known_error": "In our r²SCAN tests, work functions were 0.2 eV too low on average and up to 0.7 (37 faces of 16 crystals), and five elements' mean surface energies within 21% of measurement; compounds' are untested."}, "notes": ["The surface stress is rough: in our test on one face of a metal, it went from 0.8 to 1.9 N/m with the mesh and the thickness.", "The cut breaks 25.3 Ru–Ge (2.62 Å), 19.0 Ru–Ru (3.02 Å), 19.0 Ti–Ge (3.02 Å) and 12.7 Ru–Ti (2.62 Å) bonds per nm², for the two new faces together.", "The slab's two sides differ, so its energy and stress are their means, and any pair of numbers is in the order of the terminations.", "The slab is bare and stoichiometric. A learned potential (PET-OMat) chose its cut and starting positions, from which r²SCAN relaxed it, with its middle held. A reconstruction may have been missed, and no other thickness was tried.", "The remaining notes are on the crystal's structure and ground state.", "In an intermetallic compound, boride, carbide or silicide of a transition metal, the gap in r²SCAN can be too wide as well as too narrow."], "structure": {"cell": {"a": 6.039}, "sites": [["Ru", "8c", 0.25, 0.25, 0.25], ["Ti", "4a", 0, 0, 0], ["Ge", "4b", 0.5, 0.5, 0.5]], "relaxed_in": "r²SCAN", "starting_structure": "a calculated one from the Materials Cloud three-dimensional crystals database, as copied in the data set Massive Atomic Diversity", "slab": {"atoms": 16, "thickness_A": 13.9, "surface_cell": {"a": 4.27, "b": 4.27, "gamma": 120.0}}}, "values": {"mean_surface_energy_J_per_m2": 3.01, "work_function_eV": [4.21, 5.39], "mean_tensile_surface_stress_averaged_over_directions_N_per_m": 2.0, "outer_atoms_move_out_from_slab_middle_A": [{"Ru": -0.15}, {"Ge": -0.17}]}, "ground_state": {"method": "r²SCAN", "program": "dft", "energy_above_hull_meV_per_atom": 0, "magnetic_order": "none"}, "notes_on_the_results": {"notes": ["Another cut of this face gives 2.95 J/m², as the mean of its two sides.", "Another cut of this face gives 2.93 J/m²."]}, "run_times": {"this_property": ["The learned potential PET-OMat, first guess at the structure, which DFT may not use (4 atoms): 14 s on 4 vCPUs (AMD EPYC).", "The learned potential PET-OMat, screening and relaxations of candidate slabs, 3 runs (at most 112 atoms): from 25 s (1 face) to 50 s (8 faces) on 16 vCPUs, summing to 1.7 min.", "r²SCAN relaxation in a fixed cell (28 atoms, 54 k-points, cell with vacuum, 4 steps): 4 s on one H100 GPU.", "r²SCAN relaxation in a fixed cell, 5 runs (cell with vacuum): from 17 s (16 atoms, 81 k-points, 5 steps) to 75 s (32 atoms, 45 k-points, 6 steps) on 16 vCPUs, summing to 3.6 min.", "r²SCAN single point, 6 runs: from 18 s (20 atoms, 169 k-points, cell with vacuum) to 2.3 min (32 atoms, 104 k-points, cell with vacuum) on 16 vCPUs (AMD EPYC), summing to 5.3 min.", "r²SCAN single point, 5 runs: from 28 s (4 atoms, 3,211 k-points) to 65 s (16 atoms, 169 k-points, cell with vacuum) on 4 vCPUs, summing to 3.4 min.", "Together these used 3.1 vCPU-hours and 4 s of an H100.", "These runs were for 6 cuts of its faces together."]}}